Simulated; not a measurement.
{"material": "amorphous SiO₂/largely crystalline HfO₂ with an oxide layer of 75% Sn and 25% Ti", "family": "dipole layers between amorphous silica and largely crystalline hafnia", "design": {"dopant": "Ti", "codopant": "Sn", "share": 75}, "added_cations_1e14_per_cm2": {"Sn": 5.44, "Ti": 1.81}, "method": "Learned potentials made this structure. NEP89 quenched the two films, and PET-MAD relaxed them, and then, with every mass set to 25 u, melted the middle of the stack at 5000 K, held it at 3200 K for 4.5 ps, cooled it to 1400 K in 9 ps and then to 100 K, and relaxed it. r²SCAN at 500 eV (PAW, Γ point, dipole correction) then relaxed it for up to 12 steps, towards 0.12 eV/Å. Atoms tagged 0 stayed where the potentials put them, and those tagged 2 moved as one body. The undoped stacks' and crystalline oxides' values were calculated beforehand in the DFT code, with the same PAW files. A threshold shift is the vacuum step of a blank, which is the same stack with a layer of HfO₂, less this stack's.", "check_against_measurements": "This method missed its check: for six elements, differences between mean shifts were 0.32 V off, where 0.25 was allowed and predicting no change gives 0.44. That supports a large change's direction, and not its size. The other quantities are unchecked. No measured shift was compared for Sn. Measured with Ti alone, in other stacks: about +0.25 V for 1 nm of its oxide (Maeng et al., Applied Physics Letters 96, 082905, 2010).", "limits": "There is no silicon channel, gate metal or fixed charge, and the layer was put at the interface by hand. The potentials have no explicit long-range electrostatics. PET-MAD's energies favour large dipoles more than r²SCAN's do, so it probably exaggerates differences between layers. The slab's free faces can set its gap. The melt's height is fixed by an assumed volume for each oxide, which the added thickness mostly repeats.", "note": "This is one small glass. Its step scatters from glass to glass by 0.6 to 1.2 V, depending on the layer, so only the mean of many is a prediction. A state's shares are as the DFT code divides it among the atoms, and another division would give other shares.", "zero_of_the_shifts": "The blank only adds HfO₂ to HfO₂, which should shift nothing, yet its vacuum step lies 0.26 ± 0.05 V from that of the stack with no layer, for an unknown cause. So the zero of these shifts is unsure by about that much, and those from the blank were mostly more negative than the measured ones. This layer's mean shift is negative from the blank and positive from the stack with no layer, so the calculation doesn't show which way it moves a threshold.", "threshold_shift_of_all_cells_V": {"mean": -0.177, "standard_error": 0.064, "cells": 120, "mean_from_the_stack_with_no_layer": 0.059}, "r2SCAN": {"vacuum_step_hafnia_less_silica_eV": 0.039, "slab_gap_eV": 0.573, "highest_filled_state_shares": {"O": 0.95, "Si": 0.0, "Hf": 0.03, "Ti": 0.0, "Sn": 0.01}, "lowest_empty_state_shares": {"O": 0.46, "Si": 0.51, "Hf": 0.0, "Ti": 0.0, "Sn": 0.02}, "threshold_shift_V": -1.829, "largest_force_left_eV_per_angstrom": 0.931, "dopants": {"Sn": {"effective_coordination_number": 5.09, "oxygen_bond_angstrom": 2.04, "share_of_its_oxygens_on_Si": 0.5, "share_of_its_oxygens_on_Hf": 0.39}, "Ti": {"effective_coordination_number": 4.54, "oxygen_bond_angstrom": 1.909, "share_of_its_oxygens_on_Si": 0.11, "share_of_its_oxygens_on_Hf": 0.56}}, "Si_O_Si_bridges": 40, "oxygens_on_one_Si": 15, "O_O_bonds": 0}, "structure_from_the_learned_potentials": {"cell_angstrom": [10.5, 10.5, 29.0], "elements": "O O Si O Si O Si O O O O Si O Si O O Si O O O O O O Si O O O O Si O O O Si Si Si O O Si O O Si O Si O O Si Si O O Si O Si Si O Si Si O O O O O O O O O O O Si O O Si Si Hf O O Hf O Hf Hf O O O O O O Hf O Hf O O O O O Hf Hf O Hf Hf O O Hf Hf O O Hf Hf Hf O O Hf O Hf O O O O O O Hf Hf O O O Hf O Hf O O O O O O O O O O O O Hf O O O Hf Hf O Ti Sn O Sn O Ti O Sn Sn Sn O O O O O O Sn O O O O O O", "tags": "111000110001001010101111110011110111101001001100010100001011100110110101222222112212222211212222122111211211212111222212121211211121111121121121111111111111111111111111", "positions_angstrom": [[7.557, 3.066, 10.375], [3.294, 5.307, 10.159], [0.576, 6.133, 10.939], [10.055, 2.446, 9.135], [4.059, 4.326, 6.185], [10.076, 6.903, 7.977], [4.761, 6.386, 14.793], [0.299, 0.642, 12.994], [9.13, 8.247, 6.098], [6.52, 6.773, 7.94], [8.006, 0.011, 6.03], [4.338, 8.679, 10.692], [5.602, 4.932, 6.119], [1.937, 6.441, 5.877], [1.192, 7.282, 9.938], [5.473, 0.71, 6.768], [6.802, 5.613, 12.291], [7.048, 4.171, 8.172], [0.974, 4.831, 16.049], [9.766, 10.467, 7.883], [2.027, 2.173, 14.161], [5.535, 7.937, 9.951], [3.444, 9.485, 9.58], [2.691, 0.478, 9.557], [4.931, 3.343, 9.509], [9.717, 6.686, 11.54], [3.003, 5.303, 5.339], [2.064, 6.485, 7.503], [0.715, 2.197, 13.211], [2.839, 3.875, 17.945], [3.297, 1.099, 10.989], [7.828, 4.417, 12.672], [3.913, 1.186, 6.612], [8.554, 7.782, 11.435], [6.421, 3.967, 9.683], [4.96, 9.791, 11.712], [1.486, 5.877, 12.314], [9.46, 9.825, 6.393], [6.24, 5.247, 10.768], [7.665, 1.368, 8.225], [1.809, 9.397, 6.135], [8.131, 7.844, 9.861], [6.841, 5.403, 7.117], [6.835, 9.361, 8.144], [8.953, 9.197, 11.998], [0.677, 3.19, 10.08], [6.793, 7.977, 8.999], [0.389, 10.054, 5.609], [3.007, 0.001, 5.902], [4.774, 2.88, 13.349], [3.948, 2.685, 5.893], [3.472, 4.033, 9.209], [1.074, 7.456, 8.338], [0.328, 6.162, 5.572], [9.141, 1.09, 8.899], [9.542, 6.713, 6.45], [4.36, 1.304, 13.425], [3.537, 4.511, 7.666], [2.154, 3.107, 9.422], [5.975, 2.771, 12.29], [0.292, 4.773, 10.128], [3.166, 1.264, 8.057], [1.465, 8.93, 7.698], [0.744, 2.698, 11.614], [3.61, 7.599, 11.619], [2.218, 7.992, 5.373], [10.25, 3.29, 13.881], [7.552, 2.909, 12.005], [8.254, 5.712, 6.337], [1.112, 0.384, 9.824], [6.946, 0.243, 7.274], [3.811, 0.269, 12.302], [9.802, 8.812, 23.223], [2.798, 2.314, 21.654], [8.047, 4.718, 23.65], [8.051, 0.904, 22.135], [9.797, 2.316, 21.652], [4.549, 0.904, 22.138], [6.269, 7.739, 19.511], [9.685, 9.07, 17.835], [2.799, 7.562, 21.638], [1.05, 9.956, 23.655], [4.36, 0.469, 16.176], [8.053, 9.96, 23.656], [9.801, 5.035, 21.835], [6.301, 8.813, 23.227], [6.299, 10.289, 21.846], [1.052, 6.15, 22.118], [5.306, 3.135, 14.84], [9.77, 5.928, 14.449], [4.547, 9.96, 23.661], [1.007, 1.23, 20.058], [9.805, 7.562, 21.635], [2.801, 3.568, 23.236], [6.3, 3.571, 23.231], [8.048, 2.274, 23.607], [4.518, 5.13, 18.117], [9.799, 3.569, 23.234], [9.802, 10.289, 21.84], [2.798, 6.381, 18.016], [6.392, 2.101, 16.117], [8.008, 5.092, 18.262], [4.552, 2.272, 23.611], [4.562, 1.15, 19.953], [4.363, 10.438, 18.203], [1.05, 0.903, 22.134], [9.858, 2.5, 19.506], [1.024, 6.419, 19.929], [1.05, 7.514, 23.594], [2.803, 7.788, 19.454], [1.051, 4.712, 23.652], [8.121, 10.355, 18.364], [8.039, 1.102, 19.997], [9.827, 6.458, 17.928], [6.3, 5.036, 21.83], [8.053, 7.52, 23.589], [6.296, 2.315, 21.651], [2.802, 5.033, 21.838], [2.768, 2.557, 19.547], [8.051, 6.153, 22.116], [4.617, 8.918, 19.631], [4.552, 4.717, 23.652], [9.803, 1.05, 18.096], [2.8, 8.811, 23.226], [8.032, 3.613, 19.688], [6.265, 2.541, 19.532], [1.046, 2.269, 23.608], [4.532, 6.4, 19.947], [8.176, 2.664, 15.817], [8.134, 8.205, 15.595], [6.302, 7.566, 21.637], [8.295, 5.446, 16.273], [4.729, 5.523, 16.11], [8.13, 6.369, 19.96], [1.034, 3.724, 19.713], [5.294, 7.893, 14.979], [4.554, 7.519, 23.589], [6.269, 3.698, 17.728], [1.16, 5.067, 18.166], [2.8, 10.287, 21.842], [9.826, 3.861, 17.835], [2.678, 1.121, 18.177], [4.551, 6.152, 22.117], [9.833, 7.78, 19.497], [2.83, 9.929, 13.298], [9.472, 7.079, 16.032], [9.741, 0.403, 11.359], [6.953, 0.207, 15.533], [3.547, 5.706, 12.066], [0.68, 7.636, 15.642], [6.552, 9.001, 15.793], [7.358, 7.114, 12.309], [1.017, 10.284, 17.987], [9.577, 4.027, 15.554], [2.715, 0.495, 14.988], [3.647, 3.857, 12.74], [1.139, 0.091, 16.046], [4.603, 3.691, 19.704], [8.457, 1.682, 12.362], [3.232, 6.341, 14.112], [1.026, 8.961, 19.613], [1.26, 6.137, 14.472], [8.005, 8.906, 19.747], [5.497, 5.752, 13.34], [6.338, 1.12, 18.022], [6.328, 6.296, 18.141], [2.836, 9.123, 17.887], [6.369, 9.075, 17.684]]}, "structure_after_r2SCAN": {"cell_angstrom": [10.5, 10.5, 29.0], "elements": "O O Si O Si O Si O O O O Si O Si O O Si O O O O O O Si O O O O Si O O O Si Si Si O O Si O O Si O Si O O Si Si O O Si O Si Si O Si Si O O O O O O O O O O O Si O O Si Si Hf O O Hf O Hf Hf O O O O O O Hf O Hf O O O O O Hf Hf O Hf Hf O O Hf Hf O O Hf Hf Hf O O Hf O Hf O O O O O O Hf Hf O O O Hf O Hf O O O O O O O O O O O O Hf O O O Hf Hf O Ti Sn O Sn O Ti O Sn Sn Sn O O O O O O Sn O O O O O O", "tags": "111000110001001010101111110011110111101001001100010100001011100110110101222222112212222211212222122111211211212111222212121211211121111121121121111111111111111111111111", "positions_angstrom": [[7.388, 2.998, 10.323], [3.256, 5.332, 10.167], [0.742, 6.167, 10.986], [10.055, 2.446, 9.135], [4.059, 4.326, 6.185], [10.076, 6.903, 7.977], [5.046, 6.648, 14.602], [0.316, 0.998, 13.588], [9.13, 8.247, 6.098], [6.52, 6.773, 7.94], [8.006, 0.011, 6.03], [4.325, 8.692, 10.643], [5.602, 4.932, 6.119], [1.937, 6.441, 5.877], [1.308, 7.261, 9.901], [5.473, 0.71, 6.768], [7.027, 5.748, 12.129], [7.048, 4.171, 8.172], [1.21, 5.25, 15.831], [9.766, 10.467, 7.883], [2.445, 2.416, 14.091], [5.54, 7.946, 9.94], [3.391, 9.472, 9.523], [2.715, 0.469, 9.502], [4.887, 3.382, 9.512], [9.957, 6.925, 11.525], [3.003, 5.303, 5.339], [2.064, 6.485, 7.503], [1.008, 2.499, 13.404], [3.023, 4.287, 17.698], [3.344, 1.184, 10.827], [8.144, 4.556, 12.286], [3.913, 1.186, 6.612], [8.759, 7.937, 11.268], [6.367, 4.016, 9.657], [4.961, 9.845, 11.587], [1.673, 5.891, 12.3], [9.46, 9.825, 6.393], [6.295, 5.333, 10.68], [7.665, 1.368, 8.225], [1.809, 9.397, 6.135], [8.206, 7.871, 9.74], [6.841, 5.403, 7.117], [6.835, 9.361, 8.144], [9.241, 9.479, 11.5], [0.711, 3.22, 10.152], [6.793, 7.977, 8.999], [0.389, 10.054, 5.609], [3.007, 0.001, 5.902], [5.077, 2.876, 13.345], [3.948, 2.685, 5.893], [3.442, 4.079, 9.207], [1.074, 7.456, 8.338], [0.328, 6.162, 5.572], [9.141, 1.09, 8.899], [9.542, 6.713, 6.45], [4.608, 1.332, 13.208], [3.537, 4.511, 7.666], [2.098, 3.153, 9.351], [6.598, 2.655, 12.787], [0.262, 4.756, 10.308], [3.166, 1.264, 8.057], [1.465, 8.93, 7.698], [0.95, 2.518, 11.615], [3.589, 7.644, 11.563], [2.218, 7.992, 5.373], [10.653, 3.761, 13.729], [7.868, 2.96, 11.873], [8.254, 5.712, 6.337], [1.066, 0.32, 9.992], [6.946, 0.243, 7.274], [3.87, 0.384, 12.164], [9.992, 9.093, 22.917], [2.988, 2.596, 21.348], [8.237, 5.0, 23.344], [8.24, 1.185, 21.829], [9.986, 2.598, 21.345], [4.739, 1.185, 21.832], [6.442, 8.081, 19.263], [9.876, 9.408, 17.481], [2.988, 7.843, 21.332], [1.24, 10.237, 23.349], [4.683, 0.185, 15.814], [8.243, 10.242, 23.35], [9.99, 5.316, 21.529], [6.49, 9.094, 22.921], [6.488, 10.57, 21.54], [1.242, 6.431, 21.812], [5.248, 3.086, 14.911], [9.976, 6.391, 14.247], [4.736, 10.241, 23.354], [1.251, 1.467, 19.587], [9.995, 7.844, 21.329], [2.99, 3.849, 22.93], [6.489, 3.852, 22.925], [8.238, 2.556, 23.301], [4.672, 5.532, 17.876], [9.988, 3.85, 22.927], [9.991, 10.57, 21.533], [2.994, 6.783, 17.696], [6.813, 2.602, 15.955], [8.206, 5.488, 18.025], [4.741, 2.554, 23.305], [4.747, 1.473, 19.696], [4.618, 10.727, 17.998], [1.24, 1.184, 21.827], [10.002, 2.844, 19.196], [1.23, 6.715, 19.637], [1.24, 7.795, 23.288], [2.952, 8.117, 19.21], [1.24, 4.994, 23.345], [8.274, 10.714, 17.919], [8.206, 1.416, 19.642], [10.055, 6.852, 17.661], [6.49, 5.317, 21.524], [8.243, 7.801, 23.283], [6.485, 2.596, 21.345], [2.992, 5.314, 21.531], [3.035, 2.879, 19.192], [8.24, 6.434, 21.81], [4.774, 9.246, 19.411], [4.741, 4.998, 23.346], [9.888, 1.45, 17.736], [2.99, 9.092, 22.92], [8.271, 3.986, 19.469], [6.518, 2.865, 19.287], [1.236, 2.551, 23.302], [4.682, 6.729, 19.657], [8.408, 3.23, 15.177], [8.143, 8.593, 15.406], [6.492, 7.847, 21.331], [8.456, 5.985, 16.043], [5.074, 5.75, 15.884], [8.325, 6.728, 19.68], [1.207, 3.976, 19.396], [5.502, 8.171, 14.672], [4.743, 7.8, 23.283], [6.71, 4.031, 17.442], [1.349, 5.42, 17.952], [2.99, 10.568, 21.536], [9.978, 4.248, 17.507], [3.122, 1.584, 17.687], [4.74, 6.433, 21.81], [9.973, 8.147, 19.23], [2.708, 10.226, 13.092], [9.603, 7.638, 15.868], [10.533, 0.437, 11.77], [7.459, 0.597, 15.739], [3.742, 5.746, 12.047], [0.841, 8.204, 15.316], [6.538, 9.47, 15.606], [7.573, 7.27, 12.153], [1.191, 10.698, 17.879], [9.771, 4.595, 15.338], [2.927, 0.638, 14.962], [4.168, 3.853, 12.44], [1.3, 0.509, 15.944], [4.856, 4.02, 19.33], [8.905, 1.702, 11.647], [3.481, 6.481, 13.985], [1.148, 9.258, 19.417], [1.472, 6.599, 14.371], [8.165, 9.259, 19.34], [5.758, 5.888, 13.194], [6.429, 1.508, 17.758], [6.506, 6.637, 17.906], [2.944, 9.56, 17.746], [6.414, 9.391, 17.444]]}, "run_times": ["melt and quench of 2 cells with the learned potential PET-MAD, 64 runs (168 atoms): 2,033 to 5,583 s each on 4 vCPUs (AMD EPYC, Intel Xeon).", "r²SCAN relaxation, 127 runs (168 atoms): 109 to 1,089 s each on 16 vCPUs (AMD EPYC, Intel Xeon).", "HSE06 single point, 3 runs (168 atoms): 490 to 1,494 s each on 16 vCPUs (AMD EPYC, Intel Xeon)."]}